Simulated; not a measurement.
{"material": "amorphous Si₇₇Y₁₈B₅ oxynitride with 43% N", "nominal_atomic_percent": {"B": 1.96, "N": 26.15, "O": 34.66, "Si": 30.18, "Y": 7.05}, "how_its_cells_were_made": "The learned potential PET-MAD-S 1.6 cooled 6 melts of about 100 atoms (starting temperature 3700 to 4300 K) at 100 to 120 K/ps, with its pressure corrected to DFT's, to 45% of their starting temperature, and then to 300 K in a few ps. VASP, in r²SCAN+rVV10 without spin, then relaxed each glass's atoms and volume at 0 K. Springs kept the hot anions from pairing. So fast a quench leaves more disorder than a real glass has, and the composition may really crystallise or unmix.", "cell": "Number 4 of 6. One cell's values scatter about the glass's.", "atoms_in_the_cell": {"B": 2, "N": 25, "O": 34, "Si": 29, "Y": 7}, "structure": {"method": "A learned potential's quench, last relaxed in r²SCAN+rVV10 by our DFT code.", "cubic_cell_side_angstrom": 10.949, "positions_angstrom": {"B": [[1.13, 1.47, 7.62], [9.87, 5.92, 8.45]], "N": [[6.22, 6.71, 0.34], [0.7, 2.18, 8.79], [9.37, 8.45, 3.17], [9.83, 3.71, 5.07], [7.09, 4.53, 6.16], [3.5, 3.21, 1.82], [0.85, 3.64, 2.73], [4.7, 4.43, 10.94], [0.63, 1.6, 6.32], [10.81, 10.18, 1.41], [2.32, 8.66, 5.69], [8.87, 5.79, 7.38], [9.36, 2.58, 10.34], [1.7, 3.74, 10.77], [1.44, 0.1, 10.24], [1.68, 8.11, 0.04], [0.37, 10.09, 4.36], [4.33, 8.57, 1.1], [5.96, 4.96, 2.53], [3.57, 9.47, 9.41], [5.19, 0.14, 1.66], [5.96, 5.81, 8.67], [7.22, 1.15, 9.02], [1.0, 8.0, 3.05], [10.59, 4.78, 8.89]], "O": [[4.15, 6.94, 4.54], [0.05, 7.85, 5.99], [9.37, 2.93, 7.34], [1.72, 5.86, 1.32], [6.28, 9.21, 10.28], [10.38, 4.74, 0.67], [1.44, 1.6, 1.18], [1.08, 9.2, 8.19], [6.85, 0.93, 6.12], [3.97, 9.56, 3.76], [9.16, 3.34, 2.32], [2.56, 10.37, 1.84], [6.73, 7.16, 6.69], [2.23, 0.52, 7.75], [10.47, 7.26, 1.08], [7.12, 1.27, 3.4], [7.66, 0.79, 0.72], [8.17, 6.44, 2.08], [1.97, 6.72, 7.71], [2.44, 1.59, 3.79], [6.9, 8.87, 1.97], [10.21, 5.69, 3.36], [7.75, 4.52, 0.41], [7.72, 9.97, 4.45], [7.26, 7.54, 4.31], [3.32, 2.01, 10.17], [9.41, 10.78, 9.84], [6.08, 2.57, 1.37], [4.86, 9.0, 6.15], [10.25, 7.15, 8.98], [5.34, 10.78, 8.0], [7.64, 9.71, 7.42], [3.84, 6.83, 10.0], [9.18, 1.11, 5.14]], "Si": [[1.4, 8.02, 7.03], [8.75, 4.35, 6.35], [5.23, 5.87, 10.14], [2.14, 2.49, 2.56], [2.19, 10.26, 8.91], [6.0, 8.37, 0.68], [0.95, 8.52, 4.67], [10.1, 2.2, 5.9], [5.11, 3.83, 1.66], [1.6, 1.9, 10.25], [6.51, 1.11, 1.89], [10.22, 4.04, 3.41], [9.63, 6.91, 2.46], [3.94, 8.45, 5.01], [8.42, 1.04, 10.19], [7.03, 5.72, 7.44], [10.75, 9.48, 2.89], [1.31, 10.86, 1.0], [6.87, 0.24, 7.64], [9.1, 3.7, 0.69], [4.1, 9.94, 2.15], [3.34, 8.31, 10.66], [7.71, 8.74, 3.35], [7.01, 5.63, 1.37], [3.37, 3.44, 0.1], [10.23, 3.16, 8.91], [0.92, 4.45, 1.21], [7.67, 0.64, 4.77], [1.16, 7.4, 1.48]], "Y": [[5.53, 8.54, 8.1], [5.95, 5.85, 4.6], [10.47, 9.07, 10.24], [5.33, 0.35, 10.14], [1.36, 6.01, 9.6], [8.51, 8.22, 6.15], [2.1, 0.21, 5.3]]}}, "density": {"method": "The volume that VASP's r²SCAN+rVV10 gave after the learned potential's quench.", "known_error": "It was 4% from the measured density (root mean square) in 45 oxide glasses and dense films.", "g_per_cm3": 2.98}, "thermal_conductivity": {"method": "Calculated by the harmonic theory of Allen and Feldman, in r²SCAN+rVV10 without spin, by our plane-wave PAW DFT code. That relaxed the cell's atoms again at its volume, to 0.003 eV/Å, and found its force constants by perturbation theory, at 500 eV and Γ. They were interpolated to 4×4×4 wavevectors, with the long-ranged forces of the Born charges. A mode's diffusivity sums its couplings to the others by the heat flux, and we gave that sum's delta function a Gaussian's standard deviation of 1.6 meV, which is four spacings of the lower half of the modes. The modes have Bose–Einstein statistics, and the structure is frozen at every temperature. Anharmonicity, the long free paths of sound waves, any electrons' heat and a film's interfaces are left out.", "known_error": "It usually reads low, and it failed its check on films. For about 55 bulk oxide glasses at room temperature, it gave a median 0.8 of the measured value, and 0.65 to 1.1 for eight in ten. About a quarter of those were measured as diffusivities, which we multiplied by our own heat capacities. For 19 oxide and nitride films the median was 0.8 too, but that range was 0.5 to 1.6, and it predicted the changes between one laboratory's films no better than assuming none. In–Zn and In–Ga–Zn oxides read 0.45 to 0.75, and no oxide of Hf or Zr could be checked. Other temperatures are nearly unchecked, and the cold values can be much lower still, as Si₃N₄'s was at 100 K.", "at_300_k_w_per_m_k": 0.881, "along_x_y_and_z_at_300_k_w_per_m_k": [0.825, 0.9, 0.917], "by_temperature_w_per_m_k": {"100 K": 0.392, "150 K": 0.574, "200 K": 0.708, "250 K": 0.806, "300 K": 0.881, "400 K": 0.981, "500 K": 1.04, "600 K": 1.08}}, "dielectric_response": {"method": "Perturbation theory in r²SCAN+rVV10 by our DFT code, on a shifted 2×2×2 mesh, with the ions' part from the harmonic modes at Γ. One soft mode can dominate that part in a cell.", "known_error": "These weren't themselves checked against measurements. In 356 oxide cells both constants were a median 2% above those of a method in VASP, whose static constant erred by about 25% against measured oxides. That one was 1.6 to 1.8 times too high for five of nine films with much La or Zr, and only 0.4 to 0.6 of the four highest measured constants, those of Nb₂O₅, SrTa₂O₆, LaLuO₃ and a bismuth borate.", "electronic_dielectric_constant": 3.08, "static_dielectric_constant": 7.23, "mean_born_charges_e": {"B": 2.06, "N": -2.23, "O": -1.93, "Si": 3.2, "Y": 3.52}}, "run_times": ["r²SCAN+rVV10 relaxation, perturbation theory with a field and Allen–Feldman sums in our DFT code (97 atoms): 405 s on 16 vCPUs (AMD EPYC)."]}